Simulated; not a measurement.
{"formula": "LaMgRu", "space_group": "P-62m", "property": "plasma frequency and Fermi velocity", "method": {"name": "r²SCAN", "program": "The DFT code and BoltzTraP2 26.3.1", "known_error": "In our tests on 28 metals, its plasma frequencies missed the measured ones by 13% in the median and were mostly too high, most of all in the magnets Fe and FeSn, at 1.7 and 2.6 times the measured."}, "notes": ["BoltzTraP2 interpolated the bands from 231 irreducible k-points. The sums over the Fermi surface are at 300 K, without spin–orbit coupling. The plasma frequency is Drude's, unscreened. All electrons are taken to have one mean free path λ, which isn't calculated. Correlations that make electrons heavier are left out."], "values": {"plasma_frequency_eV": 2.79, "rms_fermi_velocity_1e5_m_per_s": 3.07, "resistivity_times_mean_free_path_1e-16_ohm_m2": 21.2, "lowest_plasma_frequency_eV": 2.32, "highest_plasma_frequency_eV": 3.54, "resistivity_times_mean_free_path_along_best_axis_1e-16_ohm_m2": 13.9, "resistivity_times_mean_free_path_along_worst_axis_1e-16_ohm_m2": 28.7}, "structure": {"cell": {"a": 7.298, "c": 4.293}, "sites": [["La", "3f", 0.4174, 0, 0], ["Mg", "3g", 0.7635, 0, 0.5], ["Ru", "1a", 0, 0, 0], ["Ru", "2d", "1/3", "2/3", 0.5]], "relaxed_in": "r²SCAN", "starting_structure": "a calculated one from the Alexandria database"}, "ground_state": {"method": "r²SCAN", "program": "dft", "energy_above_hull_meV_per_atom": 80, "magnetic_order": "none"}, "notes_on_the_results": {"notes": ["The plasma frequency is 2.32 eV in the ab plane and 3.54 along c, with a root mean square of 2.79. On their own k-mesh, these sums have 0.69 states per eV and atom at the Fermi level.", "The resistivity times λ is 28.7 × 10⁻¹⁶ Ω m² in the ab plane and 13.9 along c, with a harmonic mean of 21.2.", "The remaining notes are on the crystal's structure and ground state.", "The crystal lies 80 meV per atom above another structure of this formula, one from OQMD in space group Cmce."]}, "run_times": {"this_property": ["r²SCAN single point with band energies, 2 runs (9 atoms, 324 k-points): 83 s (bands at 48 k-points) and 1.8 min (bands at 96 k-points) on 4 vCPUs (Intel Xeon).", "r²SCAN single point with band energies, 3 runs (9 atoms, 324 k-points): from 13 s (bands at 320 k-points) to 24 s (bands at 231 k-points) on 16 vCPUs, summing to 50 s.", "BoltzTraP2, band interpolation and Boltzmann transport, 3 runs (9 atoms, 5 bands): from 3 s (48 irreducible k-points) to 3 s (231 irreducible k-points) on 4 vCPUs (Intel Xeon), summing to 9 s.", "Together these used 26 vCPU-minutes."]}}